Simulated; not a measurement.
{"formula": "La4Zn7Ge6", "space_group": "C2/m", "property": "electric field gradients and quadrupole couplings", "method": {"name": "r²SCAN", "program": "dft", "known_error": "In our tests on 74 crystals, 83 quadrupole couplings of various elements lay typically 10% from the measured ones, and within 25% four times in five, though small ones can be far off."}, "notes": ["The gradients are for atoms at rest. Vzz is the tensor's principal value of largest size. A coupling is the size of eQVzz/h, for the isotope's tabulated quadrupole moment Q (Stone, IAEA, INDC(NDS)-0833, 2021). A site's number counts its element's sites in the structure's order."], "structure": {"cell": {"a": 16.394, "b": 4.29, "c": 12.176, "beta": 123.59}, "sites": [["La", "4i", 0.1223, 0, 0.3409], ["La", "4i", 0.2336, 0, 0.1132], ["Zn", "2a", 0, 0, 0], ["Zn", "4i", 0.2062, 0, 0.6627], ["Zn", "4i", 0.4351, 0, 0.1059], ["Zn", "4i", 0.4665, 0, 0.3678], ["Ge", "4i", 0.1039, 0, 0.794], ["Ge", "4i", 0.3525, 0, 0.456], ["Ge", "4i", 0.3913, 0, 0.8572]], "relaxed_in": "r²SCAN", "starting_structure": "a guess, made by putting other elements into another crystal's structure, and relaxing or resizing it with learned potentials"}, "values": {"sites": {"La1": {"Vzz_1e21_V_per_m2": 1.12, "asymmetry": 0.66, "Vzz_axis": "towards a neighbouring Ge", "isotope": "139La", "quadrupole_coupling_size_MHz": 5.57, "highest_NQR_line_MHz": 1.14}, "La2": {"Vzz_1e21_V_per_m2": 3.61, "asymmetry": 0.63, "Vzz_axis": "at 85° to its shortest bond (to Ge)", "isotope": "139La", "quadrupole_coupling_size_MHz": 18.0, "highest_NQR_line_MHz": 3.69}, "Zn1": {"Vzz_1e21_V_per_m2": 5.35, "asymmetry": 0.53, "isotope": "67Zn", "quadrupole_coupling_size_MHz": 15.8, "highest_NQR_line_MHz": 4.51}, "Zn2": {"Vzz_1e21_V_per_m2": 5.22, "asymmetry": 0.65, "isotope": "67Zn", "quadrupole_coupling_size_MHz": 15.4, "highest_NQR_line_MHz": 4.31}, "Zn3": {"Vzz_1e21_V_per_m2": -1.72, "asymmetry": 0.2, "isotope": "67Zn", "quadrupole_coupling_size_MHz": 5.08, "highest_NQR_line_MHz": 1.51}, "Zn4": {"Vzz_1e21_V_per_m2": -3.14, "asymmetry": 0.63, "isotope": "67Zn", "quadrupole_coupling_size_MHz": 9.27, "highest_NQR_line_MHz": 2.61}, "Ge1": {"Vzz_1e21_V_per_m2": -11.1, "asymmetry": 0.26, "isotope": "73Ge", "quadrupole_coupling_size_MHz": 52.7, "highest_NQR_line_MHz": 8.73}, "Ge2": {"Vzz_1e21_V_per_m2": 1.92, "asymmetry": 0.63, "isotope": "73Ge", "quadrupole_coupling_size_MHz": 9.09, "highest_NQR_line_MHz": 1.46}, "Ge3": {"Vzz_1e21_V_per_m2": 7.65, "asymmetry": 0.25, "isotope": "73Ge", "quadrupole_coupling_size_MHz": 36.2, "highest_NQR_line_MHz": 6.01}}}, "ground_state": {"method": "r²SCAN", "program": "dft", "energy_above_hull_meV_per_atom": 61, "magnetic_order": "none"}, "notes_on_the_results": {"notes": ["At Zn1, Zn2, Zn3, Zn4, Ge1, Ge2 and Ge3, a coarser mesh of k-points may change the gradient by up to a quarter, or by 0.04 × 10²¹ V/m² where it is small."]}, "run_times": {"this_property": ["r²SCAN single point with electric field gradients, 2 runs (17 atoms): 47 s (240 k-points) and 57 s (540 k-points) on 16 vCPUs (Intel Xeon)."]}}